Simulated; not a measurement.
{"formula": "Rb2Au3Sn2", "space_group": "P2_1/c", "property": "plasma frequency and Fermi velocity", "method": {"name": "r²SCAN", "program": "The DFT code and BoltzTraP2 26.3.1", "known_error": "In our tests on 28 metals, its plasma frequencies missed the measured ones by 13% in the median and were mostly too high, most of all in the magnets Fe and FeSn, at 1.7 and 2.6 times the measured."}, "notes": ["BoltzTraP2 interpolated the bands from 924 irreducible k-points. The sums over the Fermi surface are at 300 K, without spin–orbit coupling. The plasma frequency is Drude's, unscreened. All electrons are taken to have one mean free path λ, which isn't calculated. Correlations that make electrons heavier are left out."], "structure": {"cell": {"a": 7.424, "b": 7.634, "c": 9.097, "beta": 112.06}, "sites": [["Rb", "4e", 0.1943, 0.1034, 0.4], ["Au", "2a", 0, 0, 0], ["Au", "4e", 0.44, 0.667, 0.2819], ["Sn", "4e", 0.3511, 0.613, 0.5413]], "relaxed_in": "r²SCAN", "starting_structure": "a calculated one from the Alexandria database"}, "values": {"plasma_frequency_eV": 1.81, "rms_fermi_velocity_1e5_m_per_s": 3.59, "resistivity_times_mean_free_path_1e-16_ohm_m2": 57.6, "lowest_plasma_frequency_eV": 1.65, "highest_plasma_frequency_eV": 1.89, "resistivity_times_mean_free_path_along_best_axis_1e-16_ohm_m2": 53.2, "resistivity_times_mean_free_path_along_worst_axis_1e-16_ohm_m2": 67.6}, "ground_state": {"method": "r²SCAN", "program": "dft", "energy_above_hull_meV_per_atom": 33, "magnetic_order": "none"}, "notes_on_the_results": {"notes": ["The plasma frequency is 1.89 eV at 13° from [10−1], 1.88 along b and 1.65 along [101], with a root mean square of 1.81. On their own k-mesh, these sums have 0.33 states per eV and atom at the Fermi level.", "The resistivity times λ is 53.2 × 10⁻¹⁶ Ω m² at 12° from [10−1], 54.0 along b and 67.6 along [101], with a harmonic mean of 57.6."]}, "run_times": {"this_property": ["r²SCAN single point with band energies, 7 runs (14 atoms, 120 k-points): from 9 s (bands at 53 k-points) to 95 s (bands at 924 k-points) on 16 vCPUs, summing to 5.6 min.", "BoltzTraP2, band interpolation and Boltzmann transport, 4 runs (14 atoms, 5 bands): from 2 s (341 irreducible k-points) to 6 s (924 irreducible k-points) on 4 vCPUs (AMD EPYC), summing to 14 s.", "Together these used 91 vCPU-minutes."]}}